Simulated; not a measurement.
{"formula": "Ca2Si5N8", "space_group": "Cc", "property": "band gap under pressure", "method": {"name": "r²SCAN, from cells of slightly less and more volume with the shape and atoms relaxed, at 0 K", "program": "dft", "known_error": "In our tests of r²SCAN on nine mostly stiff crystals without moments, the gap's dE/d ln V was on average 1.0 eV from the measured one and its dE/dP 7 meV per GPa, though a soft crystal's error per GPa can be many times that."}, "notes": ["The remaining notes are on the crystal's structure and ground state.", "The gap in r²SCAN is typically 20 to 30% too narrow, by our tests."], "values": {"gap_slope_with_pressure_meV_per_GPa": 18.8, "gap_slope_with_log_volume_eV": -3.27, "least_direct_gap_slope_with_log_volume_eV": -3.19, "hydrostatic_bulk_modulus_GPa": 174}, "structure": {"cell": {"a": 14.338, "b": 5.599, "c": 9.679, "beta": 111.99}, "sites": [["Ca", "4a", 0, 0.2361, 0], ["Ca", "4a", 0.1093, 0.2464, 0.6957], ["Si", "4a", 0.0571, 0.1941, 0.3511], ["Si", "4a", 0.2538, 0.0034, 0.061], ["Si", "4a", 0.2552, 0.2904, 0.3159], ["Si", "4a", 0.3549, 0.4977, 0.124], ["Si", "4a", 0.3618, 0.208, 0.866], ["N", "4a", 0.1283, 0.0098, 0.4944], ["N", "4a", 0.1306, 0.3437, 0.271], ["N", "4a", 0.2949, 0.258, 0.1677], ["N", "4a", 0.295, 0.017, 0.4138], ["N", "4a", 0.3027, 0.2476, 0.6737], ["N", "4a", 0.3331, 0.4859, 0.9329], ["N", "4a", 0.4803, 0.4968, 0.7155], ["N", "4a", 0.4861, 0.1395, 0.9275]], "relaxed_in": "r²SCAN", "starting_structure": "a calculated one from the Materials Project"}, "ground_state": {"method": "r²SCAN", "program": "dft", "energy_above_hull_meV_per_atom": 0, "band_gap_eV": 3.8, "magnetic_order": "none"}, "notes_on_the_results": {"notes": ["With 2% less and more volume (steps of 0.02 in ln V), and the shape and atoms relaxed, the pressure changes by +3.61 and −3.36 GPa, which is a bulk modulus of 174 GPa. Each 1% of volume changes a by 0.28%, b by 0.30% and c by 0.37%, and the angles too.", "The r²SCAN gap changes by +63 meV when squeezed and by −68 meV when stretched, so dE/d ln V is −3.27 eV and dE/dP is 18.8 meV per GPa.", "The least direct gap changes by +61 meV when squeezed and by −66 meV when stretched, so its dE/d ln V is −3.19 eV and its dE/dP is 18.3 meV per GPa."]}, "run_times": {"this_property": ["r²SCAN relaxation in a fixed cell, 7 runs (30 atoms, 108 k-points): from 21 s (3 steps) to 46 s (6 steps) on 16 vCPUs (AMD EPYC), summing to 3.4 min.", "r²SCAN single point with band energies, 3 runs (30 atoms, 30 k-points): from 11 s (bands at 42 k-points) to 15 s (bands at 44 k-points) on 16 vCPUs (AMD EPYC), summing to 41 s.", "Together these used 66 vCPU-minutes."]}}